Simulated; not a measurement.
{"film": "amorphous In–Ga–Zn oxide (In:Ga:Zn = 2:1:3)", "defect": "an oxygen vacancy", "method": "Plane-wave PAW DFT in VASP 6.6.1, with the potentials In_d, Ga_d_GW, Zn, O and H, at 450 eV, in a periodic amorphous cell of about 72 metal atoms, made self-consistent at the one k-point (¼, ¼, ¼). Each run begins with a rough one in PBEsol, which in a charged cell gives a BRMIX warning, as it starts from neutral atoms. Every run is a single point at a structure that r²SCAN relaxed in our DFT code, in a cell that a learned potential had quenched. A defect's structure is a minimum from a search about one site. It needn't be the lowest there, nor its charge the stable one. The cell has one defect for about 100 O, and a uniform background cancels any charge. Its O are matched to the perfect film's by the least movement, which also names any vacant site, and a distance from the defect is from the nearest of that site and its H. r²SCAN and LAK are meta-GGAs, and HSE06 is a screened hybrid. A quadrupole coupling, as NMR sees it, is C_Q = eQV_zz/h, where V_zz is the largest principal value in size of the electric field gradient at the nucleus, with the atoms at rest and no spin. η is that tensor's asymmetry, from 0 to 1, and near 1 the sign of C_Q means little. Q is 2.85783 for ²H, −25.58 for ¹⁷O, 772 for ¹¹⁵In, 107 for ⁷¹Ga and 122 for ⁶⁷Zn, in mb (Pyykkö, Mol. Phys. 116, 1328, 2018), the last good to 8%. The cores are frozen, so their polarisation is left out. The atoms described are any H, any hydroxyl's O, the nearest metal to any H on metal and, where electrons are trapped, the nearby metal or pair of metals whose spheres gain most s electrons in r²SCAN. Beside an H, those must also match the metals that hold the electrons in our DFT code. If that leaves no O or no metal, the most changed one is added, which is that within 4 Å whose 1s level the defect moves most, up or down. In, Ga and Zn count as bonded to O within 2.65, 2.35 and 2.5 Å, and to H within 2.45, 2.2 and 2.25, and H to O within 1.3.", "film's_making": "The film is modelled by 7 cubic, periodic and stoichiometric cells of 162 atoms, with no surface and no hydrogen of their own. A learned potential cooled each from a melt, at 10 K/ps from 1,900 to 700 K, at no pressure. 3 more of this film's cells were dropped for beginning to crystallise. r²SCAN relaxed the cells to zero pressure, though a cube keeps a shear stress of about 1 GPa, and aged them: it put a vacancy (neutral, and +2) or a proton at each O, or a hydride beside each metal atom, relaxed, undid that and relaxed again, and kept any form that was over 0.04 eV lower with no O–O or metal–metal bond. A wider search can still find lower ones. A sputtered or ALD film isn't made so, and its structure may differ.", "known_errors": "Against PySCF's r²SCAN with all electrons in 11 small molecules, the gradients at In, Ga and Zn were on average 10 to 12% too small with the usual potentials, and 2 to 4% with semicore ones, which free the next s and p shells. With either they were about 4% too small at O, and 3% too large at H. In four cells of amorphous InGaZnO₄, semicore potentials raised In's by 10%, Ga's by 9% and Zn's by 4%. No value here is corrected for that. In five defects' cells with the usual potentials, a cutoff of 600 eV or four k-points moved an element's in r²SCAN by under 1% on average. No larger cell was tried, and no second code has repeated a film.", "lab_check": "Against seven measured couplings of Zn, Ga and O in crystalline oxides and hydroxides, r²SCAN's median miss was 20%, which misses our bar of 15%, LAK's 20% and HSE06's 18%. r²SCAN's were 20 to 26% too small at three Ga, 43% at the one Zn, and up to 17% too large at three O. With semicore potentials, which we tried afterwards, its median miss was 18%. We found none at In or H, or in a film.", "series": "Quadrupole couplings: oxygen vacancies in amorphous In–Ga–Zn oxide (In:Ga:Zn = 2:1:3)", "cell": {"name": "cell 2, site 155", "atoms_with_no_defect": "In24 Ga12 Zn36 O90", "side_Å": 12.63, "film's_density_g/cm³": 6.06}, "charge": "+2", "metals_about_the_vacant_site_in_the_perfect_film": "InGaZn2", "atoms_within_4_Å_of_the_defect_or_described_below,_by_their_numbers_in_this_cell,_xyz_in_Å": "the vacant site: 0.00 0.00 0.00; Zn 36: -1.62 0.23 1.31; Zn 38: 0.86 1.86 0.53; O 87: 0.88 1.42 -1.34; In 3: 1.55 -1.64 0.68; O 100: -0.21 1.36 2.06; Ga 26: 1.24 -0.21 -2.24; O 85: -0.36 -2.57 0.20; O 126: -2.59 -0.52 -0.24; O 136: 2.58 0.68 0.96; O 149: 2.17 -1.41 -1.19; In 8: -1.76 -1.91 -1.48; O 128: 0.71 -1.47 2.52; O 105: -0.16 -1.47 -2.69; Zn 64: 0.56 0.20 3.49; O 81: -2.35 -1.28 2.36; Zn 55: -1.10 -2.79 2.05; O 144: -2.86 1.77 1.42; Zn 71: 3.50 1.46 -0.64; O 114: -2.73 1.66 -2.38", "nuclei": [{"nucleus": "¹⁷O of atom 100", "is": "the most changed O within 4 Å", "neighbours_(and_how_many_O_each_metal_has)": "Zn at 1.93 Å (4 O), Zn at 1.96 Å (4 O), Zn at 2.00 Å (4 O), In at 2.29 Å (5 O)", "from_the_defect_Å": 2.48, "in_the_perfect_film": "Zn at 1.95 Å (4 O), Zn at 2.02 Å (5 O), Zn at 2.11 Å (5 O), In at 2.19 Å (5 O)", "moved_from_there_Å": 0.78, "in_the_perfect_film_in_r²SCAN": {"C_Q_MHz": -1.19, "η": 0.68}, "C_Q_MHz": {"r²SCAN": -1.38, "LAK": -1.4, "HSE06": -1.36}, "η": {"r²SCAN": 0.89, "LAK": 0.88, "HSE06": 0.81}}, {"nucleus": "¹¹⁵In of atom 3", "is": "the most changed metal within 4 Å", "neighbours": "O at 1.99, 2.02, 2.12, 2.18 and 2.56 Å; nearest metal Zn at 3.20 Å", "from_the_defect_Å": 2.36, "in_the_perfect_film": "O at 2.03, 2.05, 2.16, 2.18 and 2.19 Å; nearest metal Ga at 3.07 Å", "moved_from_there_Å": 0.25, "in_the_perfect_film_in_r²SCAN": {"C_Q_MHz": -327, "η": 0.72}, "C_Q_MHz": {"r²SCAN": -433, "LAK": -432, "HSE06": -461}, "η": {"r²SCAN": 0.33, "LAK": 0.33, "HSE06": 0.32}}], "other_atoms_within_4_Å": {"columns": "the atom (and its neighbours), its distance from the defect in Å, C_Q in MHz in the perfect film in r²SCAN, the same here in r²SCAN, LAK and HSE06, and η here in r²SCAN", "rows": ["Zn 36 (4 O) 2.10 -21.7 21.1 21.5 21.6 0.80", "Zn 38 (4 O, was 5 O) 2.11 16.5 -25.4 -25.9 -26.5 0.57", "O 87 (GaZn2, was Ga2Zn2) 2.14 3.50 4.62 4.35 4.72 0.77", "Ga 26 (4 O, was 5 O) 2.57 -16.7 24.9 24.9 25.6 0.76", "O 85 (In2Zn2) 2.60 -1.30 1.45 1.41 1.52 0.22", "O 126 (In2Zn2) 2.66 -3.21 -2.43 -2.23 -2.62 0.67", "O 136 (InGaZn2, was GaZn2) 2.83 -3.46 -2.18 -2.07 -2.28 0.52", "O 149 (InGaZn) 2.85 5.21 6.29 5.95 6.50 0.19", "In 8 (5 O) 2.99 258 -142 -141 -148 0.96", "O 128 (In2Zn2) 3.00 3.46 2.80 2.63 2.95 0.58", "O 105 (In2GaZn) 3.06 2.61 2.99 2.83 3.15 0.28", "Zn 64 (4 O) 3.54 15.9 -6.3 -6.3 -6.4 0.52", "O 81 (InZn3) 3.57 -1.87 -1.56 -1.43 -1.74 0.37", "Zn 55 (5 O) 3.63 16.1 14.1 14.4 14.2 0.20", "O 144 (In2Zn2) 3.65 3.10 -3.35 -3.15 -3.56 0.47", "Zn 71 (4 O) 3.85 11.4 8.8 9.1 9.1 0.57", "O 114 (In2Ga) 3.99 4.87 4.40 3.99 4.67 0.39"]}, "run_times": ["r²SCAN ground state, with core levels and field gradients, in VASP, 2 runs (161 to 162 atoms): 604 to 1,687 s each on 16 vCPUs (AMD EPYC, Intel Xeon).", "LAK ground state, with core levels and field gradients, in VASP (161 atoms): 730 s on 16 vCPUs (AMD EPYC).", "HSE06 ground state, with core levels and field gradients, in VASP (161 atoms): 3,527 s on 16 vCPUs (AMD EPYC)."]}